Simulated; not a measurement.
{"series": "Capture at the (+3/+2) level of interstitial B, in several hosts", "what_changes": "the host", "about": "These values are gathered from the members' own records, and the series may have further members that aren't given here. A pair of members is compared in the methods that have both. The methods disagree on it if two put it in opposite orders, each by more than any stated margin, and it's otherwise too close to tell if one is within that margin. Signs are counted likewise. A percentage is null where the mean size is within the margin. Agreement between methods doesn't show that they're right.", "quantities": [{"quantity": "the level above the valence band, in eV", "methods_and_checks": ["DFT, in supercells of 120 to 224 sites, with the screened hybrid HSE06, r²SCAN with 1/ε∞ of exact exchange (DD-r²SCAN), the middle-range hybrid HISS and plain r²SCAN. Each has its own band edges and its own curves, along the line between the two charges' minima. A small v is a vacancy. HSE06's levels passed their lab check, missing 55 measured ones, mostly in Si, Ge and GaN, by 0.13 eV on average (10% of the gap), while HISS's and r²SCAN's failed it. HSE06's differences within a host missed by 0.14 eV, nearly their own mean size, its only three in oxides were about 0.4 eV too shallow, and no gate oxide or silicon nitride was checked."], "members": [{"member": "B_i in cubic BN", "note": "+2 is never the stable charge. Its own record has further notes.", "HSE06": 3.01, "DD-r²SCAN": 3.43, "HISS": 3.58, "r²SCAN": 2.33}, {"member": "B_i in α-quartz SiO₂", "note": "+2 is never the stable charge. Its own record has further notes.", "HSE06": 3.5, "DD-r²SCAN": 5.14, "HISS": 4.25, "r²SCAN": 2.49}], "agreement": {"margin": 0.03, "all methods": {"on_each_member's_sign": {"agree": 2, "disagree": 0}, "on_each_pair's_order": {"agree": 1, "disagree": 0}}, "DD-r²SCAN against HSE06": {"on_each_member's_sign": {"agree": 2, "disagree": 0}, "on_each_pair's_order": {"agree": 1, "disagree": 0}, "mean_difference": 1.03, "mean_absolute_difference_as_percent_of_the_mean_size": 31.6, "mean_absolute_difference_in_changes_between_members_as_percent_of_their_mean_size": 249.0}, "HISS against HSE06": {"on_each_member's_sign": {"agree": 2, "disagree": 0}, "on_each_pair's_order": {"agree": 1, "disagree": 0}, "mean_difference": 0.66, "mean_absolute_difference_as_percent_of_the_mean_size": 20.3, "mean_absolute_difference_in_changes_between_members_as_percent_of_their_mean_size": 36.7}, "r²SCAN against HSE06": {"on_each_member's_sign": {"agree": 2, "disagree": 0}, "on_each_pair's_order": {"agree": 1, "disagree": 0}, "mean_difference": -0.845, "mean_absolute_difference_as_percent_of_the_mean_size": 26.0, "mean_absolute_difference_in_changes_between_members_as_percent_of_their_mean_size": 67.3}}}, {"quantity": "the mean of the two charges' relaxation energies, in eV", "methods_and_checks": ["DFT, in supercells of 120 to 224 sites, with the screened hybrid HSE06, r²SCAN with 1/ε∞ of exact exchange (DD-r²SCAN), the middle-range hybrid HISS and plain r²SCAN. Each has its own band edges and its own curves, along the line between the two charges' minima. A small v is a vacancy. These missed their lab check: 20 in HSE06, mostly in GaN, were too large by 0.17 eV on average (53% of their mean), as an offset and not a factor, though changes within a host were good to 28%."], "members": [{"member": "B_i in cubic BN", "note": "+2 is never the stable charge. Its own record has further notes. HSE06's, DD-r²SCAN's, HISS's and r²SCAN's rest on an extended curve.", "HSE06": 2.36, "DD-r²SCAN": 2.56, "HISS": 2.64, "r²SCAN": 2.33}, {"member": "B_i in α-quartz SiO₂", "note": "+2 is never the stable charge. Its own record has further notes. HSE06's, DD-r²SCAN's, HISS's and r²SCAN's rest on an extended curve.", "HSE06": 3.4, "DD-r²SCAN": 3.82, "HISS": 3.74, "r²SCAN": 3.22}], "agreement": {"margin": 0.03, "all methods": {"on_each_member's_sign": {"agree": 2, "disagree": 0}, "on_each_pair's_order": {"agree": 1, "disagree": 0}}, "DD-r²SCAN against HSE06": {"on_each_member's_sign": {"agree": 2, "disagree": 0}, "on_each_pair's_order": {"agree": 1, "disagree": 0}, "mean_difference": 0.31, "mean_absolute_difference_as_percent_of_the_mean_size": 10.8, "mean_absolute_difference_in_changes_between_members_as_percent_of_their_mean_size": 21.2}, "HISS against HSE06": {"on_each_member's_sign": {"agree": 2, "disagree": 0}, "on_each_pair's_order": {"agree": 1, "disagree": 0}, "mean_difference": 0.31, "mean_absolute_difference_as_percent_of_the_mean_size": 10.8, "mean_absolute_difference_in_changes_between_members_as_percent_of_their_mean_size": 5.8}, "r²SCAN against HSE06": {"on_each_member's_sign": {"agree": 2, "disagree": 0}, "on_each_pair's_order": {"agree": 1, "disagree": 0}, "mean_difference": -0.105, "mean_absolute_difference_as_percent_of_the_mean_size": 3.6, "mean_absolute_difference_in_changes_between_members_as_percent_of_their_mean_size": 14.4}}}, {"quantity": "the classical barrier to capturing a hole, in eV, where the level is in the gap and the curves give one under 2.5", "methods_and_checks": ["DFT, in supercells of 120 to 224 sites, with the screened hybrid HSE06, r²SCAN with 1/ε∞ of exact exchange (DD-r²SCAN), the middle-range hybrid HISS and plain r²SCAN. Each has its own band edges and its own curves, along the line between the two charges' minima. A small v is a vacancy. These missed their lab check: half of 16 in HSE06 were 0.12 to 2.3 eV where the measured activation energy is under 0.09, so a high one doesn't show that the real capture is slow."], "members": [{"member": "B_i in cubic BN", "note": "+2 is never the stable charge. Its own record has further notes.", "r²SCAN": 0.02}, {"member": "B_i in α-quartz SiO₂", "note": "+2 is never the stable charge. Its own record has further notes.", "HSE06": 0.0, "HISS": 0.04}]}]}